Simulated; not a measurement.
{"formula": "NaPdZr2F11", "space_group": "C2/m", "property": "band gap and magnetic moments under pressure", "method": {"name": "r²SCAN, from cells of slightly less and more volume with the shape and atoms relaxed, at 0 K", "program": "dft", "known_error": "In our tests of r²SCAN on nine mostly stiff crystals without moments, the gap's dE/d ln V was on average 1.0 eV from the measured one and its dE/dP 7 meV per GPa, though a soft crystal's error per GPa can be many times that, and those tests say nothing of a magnet's slopes."}, "notes": ["The remaining notes are on the crystal's structure and ground state.", "r²SCAN can choose the wrong magnetic order, or give one to a crystal that really has none."], "caution": "Some of these results are doubtful; see the notes after them.", "structure": {"cell": {"a": 9.29, "b": 6.86, "c": 7.857, "beta": 116.05}, "sites": [["Na", "2a", 0, 0, 0], ["Pd", "2c", 0, 0, 0.5], ["Zr", "4i", 0.4995, 0, 0.2308], ["F", "2d", 0, 0.5, 0.5], ["F", "4g", 0, 0.3316, 0], ["F", "4i", 0.2589, 0, 0.652], ["F", "4i", 0.265, 0, 0.1072], ["F", "8j", 0.0097, 0.2098, 0.2995]], "relaxed_in": "r²SCAN", "starting_structure": "a measured one from the Crystallography Open Database"}, "values": {"gap_slope_with_pressure_meV_per_GPa": null, "gap_slope_with_log_volume_eV": null, "least_direct_gap_slope_with_log_volume_eV": null, "log_moment_slope_with_log_volume": null, "hydrostatic_bulk_modulus_GPa": null}, "ground_state": {"method": "r²SCAN", "program": "dft", "energy_above_hull_meV_per_atom": 12, "band_gap_eV": 2.63, "magnetic_order": "antiferromagnetic"}, "notes_on_the_results": {"notes": ["Under pressure the cell's shape doesn't follow smoothly, so the numbers that follow may be far off, and don't count as results. With 2% less and more volume (steps of 0.02 in ln V), and the shape and atoms relaxed, in the same magnetic order, the pressure changes by +0.18 and −1.88 GPa, which is a bulk modulus of 51.4 GPa. Each 1% of volume changes a by 0.42%, b by 0.42% and c by 0.07%, and the angles too. The r²SCAN gap changes by −9 meV when squeezed and by −49 meV when stretched. Those make no single slope. The squeezed side alone gives a dE/d ln V of 0.43 eV and the stretched side −2.43, and neither counts as a result. The least direct gap changes by −8 meV when squeezed and by −46 meV when stretched. Those make no single slope. The squeezed side alone gives a dE/d ln V of 0.42 eV and the stretched side −2.30, and neither counts as a result. The integral of the spin density's size, which is 0.14 μB per atom, changes by +0.07% when squeezed and by −0.03% when stretched, so d ln m/d ln V is −0.03.", "Its elastic constants didn't settle whether the structure is mechanically stable, and these results are for it with its symmetry kept.", "The remaining notes are on the crystal's structure and ground state.", "Without a U, the gap in r²SCAN of a compound with moments on an open d shell can be several times too narrow."]}, "run_times": {"this_property": ["r²SCAN relaxation in a fixed cell, 11 runs (30 atoms, 96 k-points, spin-polarised): from 98 s (4 steps) to 3.6 min (6 steps) on 16 vCPUs (AMD EPYC), summing to 28 min.", "r²SCAN single point with band energies, 3 runs (30 atoms, 96 k-points, spin-polarised): from 43 s (bands at 46 k-points) to 45 s (bands at 44 k-points) on 16 vCPUs (AMD EPYC), summing to 2.2 min.", "Together these used 8.2 vCPU-hours."]}}